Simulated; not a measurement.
{"material": "amorphous In₁₁Se₅₀Te₃₉", "family": "infrared chalcogenide glasses", "design": {"base": "Se", "second": "In", "second_percent": 11, "third": "Te", "third_percent": 39, "fourth": null, "fourth_percent": 0}, "nominal_atomic_percent": {"In": 11.0, "Se": 50.0, "Te": 39.0}, "method": "One cell of this glass. A learned potential (a NEP) made a melt of about 100 atoms at 1400 K. The DFT code then cooled it on r²SCAN+rVV10's own forces, from 1200 to 300 K at 14 K/ps under 0.3 GPa, at Γ, with large-core PAW datasets, a cutoff of 300 eV, a smearing of 0.15 eV, steps of 10 fs and a loose convergence of the electrons. It then relaxed the atoms and the volume at 0 K, with its usual datasets. One cell's values scatter about the glass's. The load was chosen to bring six trial glasses near their measured densities when a learned potential cooled them. So fast a quench leaves more disorder than a real glass has, and the composition may really crystallise or unmix. The DFT code calculated the cells in r²SCAN+rVV10 at Γ, without spin. A cell counts as relaxed if no force is over 0.15 eV/Å. A learned potential proposes how the ions follow a strain or a field, and directions in which it slides are pinned. That can leave one cell's modulus a fifth too high. The moduli are Voigt's averages, an upper bound. Neighbours are counted within 0.4 Å of the sum of their covalent radii but not across four-membered rings, and their means are over the atoms. The mean bond length averages each kind of bond's median. The formation energy is from the elements' crystals, in the same build and at the same cutoff but on their own k-meshes, with no correction. The electrons' responses are plain r²SCAN's. ε∞ and the Born charges are by perturbation theory, on a shifted 2×2×2 mesh. The spectrum is the DFT code's, of independent electrons on a 2×2×2 mesh, with the empty bands raised by HSE06's shift. Tauc's line is fitted where α is 100,000 to 400,000 per cm. The index is at 1550 nm, from that spectrum alone. The index leaves out the defects' absorption, below the Tauc gap or under 0.25 eV in r²SCAN. From that cut up to the foot of the range of Tauc's fit, or to 0.2 eV above the cut if that is higher, ε₂ is capped by a curve of Tauc's form, (1 − cut/E)², which is scaled to meet the spectrum there, so that ε₂ falls to zero with no step. That shape is a choice. The cut, and the share of ε₂ that the cap keeps, are the whole glass's. A nearly gapless cell's index can be a fifth from the others'. In plain r²SCAN this cell's gap is 0.84 eV at Γ, but 0.74 eV on the spectrum's mesh, so a gap at Γ overstates its band gap.", "check_against_measurements": "None of these values has been checked against measurements.", "atoms_in_the_cell": {"In": 10, "Se": 49, "Te": 38}, "density_g_per_cm3": 5.191, "youngs_modulus_gpa": null, "mean_coordination": 2.495, "mean_bond_length_angstrom": 2.64, "formation_energy_ev_per_atom": -0.07, "static_dielectric_constant": 25.847, "refractive_index": 3.547, "tauc_gap_ev": 0.945, "bulk_modulus_gpa": null, "shear_modulus_gpa": null, "electronic_dielectric_constant": 12.039, "hse06_gap_between_levels_at_gamma_ev": 1.242, "failures": [], "structure_relaxed_by_dft": {"cubic_cell_side_angstrom": 14.668, "positions_angstrom": {"In": [[12.687, 5.316, 9.502], [2.942, 8.132, 1.517], [5.04, 3.526, 9.388], [9.33, 3.967, 8.834], [3.297, 0.041, 8.644], [12.306, 8.707, 7.328], [11.808, 1.634, 10.74], [1.033, 2.564, 10.422], [14.34, 13.407, 4.307], [11.983, 5.774, 5.697]], "Se": [[5.545, 5.949, 13.322], [12.985, 11.067, 8.06], [6.087, 3.375, 3.463], [1.128, 11.171, 6.394], [13.205, 9.132, 13.908], [0.54, 5.339, 9.906], [2.557, 2.485, 8.075], [8.124, 2.623, 6.879], [13.711, 1.518, 8.942], [6.291, 13.03, 4.383], [4.48, 6.215, 8.732], [10.563, 7.916, 5.556], [14.156, 7.247, 6.043], [4.428, 12.618, 7.594], [6.26, 8.888, 1.926], [10.96, 4.113, 11.033], [2.827, 10.315, 0.175], [3.872, 11.865, 1.697], [9.196, 7.003, 12.52], [1.482, 14.17, 14.512], [13.137, 0.559, 2.831], [10.307, 0.837, 5.641], [6.16, 9.131, 4.331], [2.315, 0.264, 1.856], [5.969, 3.527, 6.922], [11.837, 3.915, 7.445], [0.653, 11.601, 2.697], [5.438, 11.316, 10.698], [5.122, 6.82, 1.988], [9.755, 0.539, 9.615], [9.079, 10.351, 9.888], [13.157, 9.128, 2.87], [8.113, 10.268, 13.202], [11.531, 7.635, 9.607], [5.445, 12.83, 0.251], [6.124, 9.198, 7.582], [3.454, 8.403, 10.954], [2.172, 8.684, 4.07], [6.255, 13.823, 6.555], [7.596, 10.986, 4.345], [7.343, 3.867, 10.768], [1.595, 14.55, 5.667], [5.693, 0.828, 9.701], [12.265, 12.125, 5.345], [0.143, 2.842, 12.945], [8.263, 8.081, 14.38], [3.365, 3.634, 11.508], [3.005, 6.603, 4.882], [1.843, 14.305, 10.822]], "Te": [[5.136, 14.522, 11.998], [7.75, 12.309, 10.883], [14.281, 13.691, 9.688], [13.005, 1.006, 13.209], [11.012, 12.688, 13.457], [8.041, 12.249, 0.235], [8.467, 0.317, 2.101], [2.875, 4.292, 1.501], [1.544, 2.422, 5.312], [3.369, 10.734, 5.245], [12.617, 1.899, 4.993], [12.098, 4.549, 3.261], [8.936, 4.963, 1.007], [6.386, 6.48, 7.053], [0.647, 5.95, 12.67], [0.894, 6.164, 1.03], [10.922, 2.988, 14.632], [14.132, 12.599, 0.651], [5.556, 9.261, 12.339], [2.22, 10.238, 8.58], [0.898, 2.394, 2.363], [10.551, 12.41, 3.493], [8.934, 6.793, 8.538], [10.843, 13.954, 7.609], [9.085, 1.052, 14.167], [8.287, 10.484, 7.456], [12.095, 6.888, 14.384], [5.852, 1.126, 2.09], [6.998, 6.447, 11.124], [1.761, 6.409, 7.129], [11.298, 7.374, 2.441], [8.537, 3.907, 3.622], [11.67, 10.767, 1.497], [6.477, 3.862, 14.341], [4.132, 2.15, 13.392], [11.691, 10.36, 12.161], [1.422, 8.661, 12.511], [14.441, 10.381, 10.082]]}}, "notes_on_the_results": {"why_null": "Values of youngs_modulus_gpa, bulk_modulus_gpa and shear_modulus_gpa that aren't known to be sound are left out."}, "run_times": ["melt and quench on a learned NEP in LAMMPS, and an anneal on PET-MAD-S 1.6, of which only 4 hot melts are used here, 6 runs (97 to 103 atoms): 929 to 1,430 s each on 4 vCPUs (AMD EPYC).", "r²SCAN+rVV10 dynamics in the DFT code, for one of a quench's four stages, 16 runs (97 to 103 atoms): 185 to 295 s each on one H100.", "r²SCAN+rVV10 relaxation, 4 runs (97 to 103 atoms): 153 to 240 s each on 8 vCPUs (Intel Xeon).", "r²SCAN optical spectrum and HSE06 levels in the DFT code, 4 runs (97 to 103 atoms): 325 to 616 s each on 16 vCPUs (Intel Xeon).", "r²SCAN+rVV10 elastic constants in the DFT code, with the ions' moves proposed by the learned potential PET-MAD-S 1.6, 4 runs (97 to 103 atoms): 181 to 354 s each on 16 vCPUs (AMD EPYC).", "r²SCAN response to a field in the DFT code, 4 runs (97 to 103 atoms): 23 to 28 s each on one H100.", "r²SCAN+rVV10 force constants in the DFT code, along moves proposed by the learned potential PET-MAD-S 1.6, 4 runs (97 to 103 atoms): 164 to 191 s each on 16 vCPUs (AMD EPYC, Intel Xeon)."]}